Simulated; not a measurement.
{"formula": "Sr2NiPt3Si4", "space_group": "P-4m2", "property": "electric field gradients and quadrupole couplings", "method": {"name": "r²SCAN", "program": "our DFT code", "known_error": "These runs use's own PAW data, which differ from the ground state's."}, "notes": ["The gradients are for atoms at rest. Vzz is the tensor's principal value of largest size. A coupling is the size of eQVzz/h, for the isotope's tabulated quadrupole moment Q (Stone, IAEA, INDC(NDS)-0833, 2021). A site's number counts its element's sites in the structure's order.", "Spin–orbit coupling is left out, which can move the gradients at and beside Pt. In our tests it moved some heavy elements' by next to nothing, and Bi's in Bi₂Se₃ by over half."], "caution": "Some of these results are doubtful; see the notes after them.", "values": {"sites": {"Sr": {"Vzz_1e21_V_per_m2": 2.39, "asymmetry": 0.27, "isotope": "87Sr", "quadrupole_coupling_size_MHz": 17.6, "highest_NQR_line_MHz": 2.92}, "Ni": {"Vzz_1e21_V_per_m2": 0.42, "asymmetry": 0.0, "isotope": "61Ni", "quadrupole_coupling_size_MHz": 1.66, "highest_NQR_line_MHz": 0.829}, "Pt1": {"Vzz_1e21_V_per_m2": 10.7, "asymmetry": 0.0, "Vzz_axis": "along c"}, "Pt2": {"Vzz_1e21_V_per_m2": -0.72, "asymmetry": 0.85, "Vzz_axis": "along c (towards a neighbouring Si)"}, "Si1": {"Vzz_1e21_V_per_m2": -3.16, "asymmetry": 0.0}, "Si2": {"Vzz_1e21_V_per_m2": -3.28, "asymmetry": 0.0}, "Si3": {"Vzz_1e21_V_per_m2": -0.25, "asymmetry": 0.33}}}, "structure": {"cell": {"a": 4.247, "c": 9.926}, "sites": [["Sr", "2g", 0, 0.5, 0.2501], ["Ni", "1a", 0, 0, 0], ["Pt", "1b", 0.5, 0.5, 0], ["Pt", "2g", 0, 0.5, 0.6241], ["Si", "1c", 0.5, 0.5, 0.5], ["Si", "1d", 0, 0, 0.5], ["Si", "2g", 0, 0.5, 0.8804]], "relaxed_in": "r²SCAN", "starting_structure": "a calculated one from the Alexandria database"}, "ground_state": {"method": "r²SCAN", "program": "our DFT code", "energy_above_hull_meV_per_atom": 52, "magnetic_order": "none"}, "notes_on_the_results": {"notes": ["At Pt2, a coarser mesh of k-points changes the gradient by 22%.", "By Löwdin's projections in our DFT code, Pt1's d orbitals hold 8.98 electrons, and dxy + dx²−y² − (dxz + dyz)/2 − dz² is −0.09, with z along the axis of Vzz; Pt2's d orbitals hold 8.95 electrons, and dxy + dx²−y² − (dxz + dyz)/2 − dz² is −0.08, with z along the axis of Vzz. These counts move charge from anions to cations, so they compare only between sites with like neighbours, and to about 0.03 electron. A positive imbalance makes Vzz more positive, but uneven p orbitals, which aren't counted, often outweigh it.", "The gradient at Pt1 and Pt2 is what is left of large parts that cancel.", "The gradient at Ni is less sure than the known error says. In our repeats of gradients over 0.3 × 10²¹ V/m² that passed our other checks, our DFT code's and VASP's sizes differed by over a quarter at 17 of 48 sites of Ni, against 4% of the sites of most other elements.", "At Sr, Ni, Si1, Si2 and Si3, a coarser mesh of k-points may change the gradient by up to a quarter, or by 0.04 × 10²¹ V/m² where it is small.", "We haven't compared a gradient at Pt1 and Pt2 with measurement, so the known error doesn't cover it.", "Where the asymmetry is near 1, Vzz's sign and axis say little."]}, "run_times": {"this_property": ["Our DFT code, r²SCAN single point with electric field gradients (10 atoms, 2,250 k-points): 98 s on 4 vCPUs (Intel Xeon).", "Our DFT code, r²SCAN single point with electric field gradients on a coarser k-mesh as a check (10 atoms, 1,024 k-points): 20 s on 4 vCPUs (AMD EPYC).", "Our DFT code, r²SCAN single point (10 atoms, 486 k-points): 38 s on 4 vCPUs (AMD EPYC).", "Together these used 10 vCPU-minutes."]}}